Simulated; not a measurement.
{"formula": "Sr3Al2HfO8", "space_group": "P-3m1", "property": "relaxed structure and formation energy", "method": {"name": "r²SCAN", "program": "dft", "known_error": "On oxides and halides in our tests, it missed measured formation enthalpies by 0.07 eV per atom and volumes by 1% on average. Its competing phases and elements may have used any of our builds. Put on one zero, their energies agreed within 0.13 meV per atom in nine of ten, but about one magnetic run in fifty ended in another state."}, "notes": ["A learned potential took the relaxation's first steps, and DFT finished it. No distortion of lower symmetry was looked for, except any that an order of spins or orbitals brings, so the crystal may be unstable against one.", "The values with spin–orbit coupling rest on a further run, with no atom moved. All the others leave it out.", "The hull is built from a list of measured and predicted phases of these elements, in the same method. Most of those were relaxed by a learned potential and then loosely by DFT, which in a few left the potential's cell as it was.", "In our tests the cohesive energies of 22 transition metals missed by 0.4 eV per atom on average, and a compound carries its elements' errors in proportion.", "A label such as Sr1 counts that element's sites, in the structure's order.", "The formation energy is relative to fcc Sr (ferromagnetic in r²SCAN, unlike the real metal; the moments lower that metal by about 8 meV per Sr atom), fcc Al, hcp Hf and O₂ molecules.", "Our list of phases has no other structure of this formula, so none was compared.", "The gap in r²SCAN is typically 20 to 30% too narrow, by our tests."], "structure": {"cell": {"a": 5.619, "c": 7.082}, "sites": [["Sr", "1a", 0, 0, 0], ["Sr", "2d", "1/3", "2/3", 0.3427], ["Al", "2d", "1/3", "2/3", 0.7868], ["Hf", "1b", 0, 0, 0.5], ["O", "2d", "1/3", "2/3", 0.0256], ["O", "6i", 0.1695, 0.8305, 0.6754]], "relaxed_in": "r²SCAN", "before_relaxation": {"source": "a calculated one from the Alexandria database", "space_group": "P-3m1", "cell": {"a": 5.668, "c": 7.143}, "sites": [["Sr", "1a", 0, 0, 0], ["Sr", "2d", "1/3", "2/3", 0.3407], ["Al", "2d", "1/3", "2/3", 0.7853], ["Hf", "1b", 0, 0, 0.5], ["O", "2d", "1/3", "2/3", 0.0242], ["O", "6i", 0.1691, 0.8309, 0.6744]]}}, "values": {"formation_energy_eV_per_atom": -3.333, "energy_above_hull_meV_per_atom": 68, "cohesive_energy_eV_per_atom": 6.31, "band_gap_eV": 4.35, "gap_is_direct": false, "least_direct_gap_eV": 4.44, "density_g_per_cm3": 5.35, "volume_Å3_per_atom": 13.83, "magnetic_order": "none", "formation_energy_with_spin_orbit_eV_per_atom": -3.332, "band_gap_with_spin_orbit_eV": 4.35, "least_direct_gap_with_spin_orbit_eV": 4.42, "dimensions_of_bonding": 3, "is_polar": false, "nearest_neighbours_Å": {"Al–O": 1.69, "Hf–O": 2.06, "Sr–O": 2.25}, "neighbours": {"Sr1": "12 O (6 at 2.83 and 6 at 3.25 Å) [distorted SrO₁₂ icosahedron]", "Sr2": "10 O (1 at 2.25, 6 at 2.81 and 3 at 2.84 Å)", "Al": "4 O (1 at 1.69 and 3 at 1.78 Å) [AlO₄ tetrahedron, angles 102 to 116°]", "Hf": "6 O at 2.06 Å [HfO₆ octahedron]", "O1": "1 Al at 1.69 Å and 4 Sr (1 at 2.25 and 3 at 3.25 Å)", "O2": "1 Al at 1.78 Å, 1 Hf at 2.06 Å (Al–O–Hf 169°) and 4 Sr (2 at 2.81, 1 at 2.83 and 1 at 2.84 Å)"}, "shortest_distances_of_other_pairs_Å": {"Sr–Al": 3.15, "Sr–Hf": 3.43, "Al–Hf": 3.83, "Sr–Sr": 3.94}, "lowest_mixture_of_other_formulas": [{"formula": "Sr3Al4O9", "space_group": "P-1", "share_of_atoms": 0.416, "formation_energy_eV_per_atom": -3.296, "structure_is_by_analogy": true}, {"formula": "SrHfO3", "space_group": "Pnma", "share_of_atoms": 0.357, "formation_energy_eV_per_atom": -3.652, "structure_is_from": "the Materials Project"}, {"formula": "Sr10Al6O19", "space_group": "C2/c", "share_of_atoms": 0.227, "formation_energy_eV_per_atom": -3.199, "structure_is_from": "the Materials Project"}], "energy_above_that_mixture_meV_per_atom": 68}, "notes_on_the_results": {"notes": ["Through its 12 O, Sr1 shares faces with 6 Sr and 2 Hf, edges with 6 Sr and 6 Al, and corners with 6 Sr. Through its 10 O, Sr2 shares faces with 6 Sr, 1 Al and 3 Hf, edges with 3 Al, and corners with 9 Sr and 1 Al. Through its 4 O, Al shares a face with 1 Sr, edges with 6 Sr, and corners with 1 Sr and 3 Hf. Through its 6 O, Hf shares faces with 8 Sr, and corners with 6 Al.", "No moments survive from a start with parallel spins.", "The band gap is indirect, from K to Γ. The least direct gap lies at Γ."]}, "run_times": {"relaxation_and_ground_state": ["The learned potential PET-MAD, first guess at the structure, which DFT may not use (14 atoms): 15 s on 4 vCPUs (AMD EPYC).", "r²SCAN single point, 3 runs (14 atoms): from 6 s (36 k-points) to 13 s (243 k-points) on 4 vCPUs (AMD EPYC), summing to 31 s.", "r²SCAN relaxation (14 atoms, 4×4×4 k-mesh, 4 steps): 12 s on 4 vCPUs (AMD EPYC).", "r²SCAN single point with band energies, 2 runs (14 atoms, 4×4×4 k-mesh): 9 s (bands at 12 k-points) and 14 s (bands at 39 k-points) on 4 vCPUs (AMD EPYC).", "r²SCAN+SOC single point with band energies (14 atoms, 36 k-points, bands at 10 k-points): 8 s on 16 vCPUs (AMD EPYC).", "Together these used 7.5 vCPU-minutes."]}}